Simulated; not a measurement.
{"formula": "Ba4ZrTi3O12", "space_group": "R-3m", "property": "dielectric response", "method": {"name": "r²SCAN perturbation theory, at 0 K", "program": "dft", "known_error": "In our tests against measurements, in r²SCAN, electronic permittivities under 5, in transition metals' compounds, were typically 10% off (4 crystals)."}, "notes": ["The indices and the reflectance, at normal incidence, hold well below the gap and above the vibrations, and the polarisability is by Clausius and Mossotti's relation. A single permittivity is a mean over directions, and the single index and the reflectance follow from the mean electronic permittivity. The principal indices are listed lowest first, and the birefringence is their spread.", "Tensors have x along a and y in the plane of a and b, and a Born tensor is that of the atom at its site's listed position, with a row for each direction of the field. An element's sites are numbered in the structure's order.", "The listed frequencies are harmonic, at Γ and transverse, with each degenerate set given once, and a negative one is imaginary. Stability away from Γ wasn't calculated.", "The remaining notes are on the crystal's structure and ground state.", "The gap in r²SCAN is typically 20 to 30% too narrow, by our tests."], "values": {"static_permittivity": null, "electronic_permittivity": 4.75, "ionic_permittivity": null, "refractive_index": 2.18, "principal_refractive_indices": [2.151, 2.151, 2.233], "birefringence": 0.082, "reflectance_below_the_gap": 0.138, "electronic_polarisability_Å3_per_formula_unit": 37.5, "static_permittivity_tensor": null, "electronic_permittivity_tensor": [[4.63, 0, 0], [0, 4.63, 0], [0, 0, 4.99]], "born_charges_e": [{"site": "Ba1", "mean": 2.8, "tensor": [[3.01, 0, 0], [0, 3.01, 0], [0, 0, 2.39]]}, {"site": "Ba2", "mean": 2.87, "tensor": [[2.91, 0, 0], [0, 2.91, 0], [0, 0, 2.78]]}, {"site": "Zr", "mean": 6.97, "tensor": [[6.97, 0, 0], [0, 6.97, 0], [0, 0, 6.98]]}, {"site": "Ti1", "mean": 4.83, "tensor": [[3.72, 0, 0], [0, 3.72, 0], [0, 0, 7.04]]}, {"site": "Ti2", "mean": 5.38, "tensor": [[5.03, 0, 0], [0, 5.03, 0], [0, 0, 6.06]]}, {"site": "O1", "mean": -2.64, "tensor": [[-2.67, 0.53, 0.18], [0.53, -2.06, -0.11], [0.19, -0.11, -3.17]]}, {"site": "O2", "mean": -3.01, "tensor": [[-3.7, 1.1, -1.4], [1.1, -2.43, 0.81], [-1.56, 0.9, -2.91]]}], "infrared_active_frequencies_cm-1": [-22, 84, 103, 105, 132, 155, 164, 261, 263, 279, 381, 416, 421, 480, 491, 527, 603, 745], "permittivity_that_each_adds": null, "other_optical_frequencies_cm-1": [65, 87, 87, 90, 102, 113, 146, 176, 212, 227, 271, 301, 358, 404, 425, 491, 539, 560, 676, 833], "highest_polar_longitudinal_frequency_cm-1": 785}, "structure": {"cell": {"a": 5.836, "c": 28.728}, "sites": [["Ba", "6c", 0, 0, 0.1321], ["Ba", "6c", 0, 0, 0.28], ["Zr", "3a", 0, 0, 0], ["Ti", "3b", 0, 0, 0.5], ["Ti", "6c", 0, 0, 0.4076], ["O", "18h", 0.1496, 0.8504, 0.4568], ["O", "18h", 0.1633, 0.8367, 0.6249]], "relaxed_in": "r²SCAN", "starting_structure": "a calculated one from the Open Quantum Materials Database"}, "ground_state": {"method": "r²SCAN", "program": "dft", "energy_above_hull_meV_per_atom": 25, "magnetic_order": "none"}, "notes_on_the_results": {"notes": ["The static permittivity is too unsure to count as a result. A vibration at Γ is imaginary, at 22i cm⁻¹, so in r²SCAN the crystal would distort, unless zero-point motion or heat holds it. The ions' response holds only at a minimum. Moving the atoms along the vibration at 22i cm⁻¹ would lower the space group to Cm or C2, or further, depending on how its components are combined. From the electrons and the real vibrations alone, the static permittivity would be 40.3 in the plane of a and b and 80.6 along c, with a mean of 53.7.", "The lowest optical vibration's kinetic energy is 46% Ti, 30% Ba and 15% Zr, and the highest one's 96% O.", "By site, the lowest vibration's kinetic energy is 28% Ti1, 19% Ba1, 18% Ti2, 15% Zr and 11% Ba2.", "The structure's symmetry forbids piezoelectricity."]}, "run_times": {"this_property": ["r²SCAN DFPT Γ-point phonons, permittivity and Born charges with their ground state (20 atoms, 64 k-points, 64-point k-mesh for the density and further k-points of its own for the field's response): 61 s on 16 vCPUs (AMD EPYC)."]}}